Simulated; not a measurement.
{"formula": "C4H2N3S2", "space_group": "P-1", "property": "electric field gradients and quadrupole couplings", "method": {"name": "r²SCAN+rVV10", "program": "dft", "known_error": "In our tests on 74 crystals, 83 quadrupole couplings of various elements lay typically 10% from the measured ones, and within 25% four times in five, though small ones can be far off."}, "notes": ["The gradients are for atoms at rest. Vzz is the tensor's principal value of largest size. A coupling is the size of eQVzz/h, for the isotope's tabulated quadrupole moment Q (Stone, IAEA, INDC(NDS)-0833, 2021). A site's number counts its element's sites in the structure's order.", "Our tests had no ²H, and no ¹⁴N in a molecule. Where water or a CH₃, NH₃ or NH₄ group turns, a measured coupling is an average, and can be far smaller."], "caution": "Some of these results are doubtful; see the notes after them.", "values": {"sites": {"C1": {"Vzz_1e21_V_per_m2": 1.43, "asymmetry": 0.89}, "C2": {"Vzz_1e21_V_per_m2": 1.4, "asymmetry": 0.88}, "C3": {"Vzz_1e21_V_per_m2": 3.07, "asymmetry": 0.8}, "C4": {"Vzz_1e21_V_per_m2": 2.95, "asymmetry": 0.81}, "C5": {"Vzz_1e21_V_per_m2": 2.99, "asymmetry": 0.8}, "C6": {"Vzz_1e21_V_per_m2": 3.1, "asymmetry": 0.76}, "C7": {"Vzz_1e21_V_per_m2": 1.46, "asymmetry": 0.89}, "C8": {"Vzz_1e21_V_per_m2": 1.44, "asymmetry": 0.84}, "H1": {"Vzz_1e21_V_per_m2": 2.75, "asymmetry": 0.09, "isotope": "2H", "quadrupole_coupling_size_MHz": 0.19, "highest_NQR_line_MHz": 0.147}, "H2": {"Vzz_1e21_V_per_m2": 2.68, "asymmetry": 0.08, "isotope": "2H", "quadrupole_coupling_size_MHz": 0.185, "highest_NQR_line_MHz": 0.143}, "H3": {"Vzz_1e21_V_per_m2": 2.71, "asymmetry": 0.07, "isotope": "2H", "quadrupole_coupling_size_MHz": 0.187, "highest_NQR_line_MHz": 0.144}, "H4": {"Vzz_1e21_V_per_m2": 2.83, "asymmetry": 0.07, "isotope": "2H", "quadrupole_coupling_size_MHz": 0.196, "highest_NQR_line_MHz": 0.15}, "N1": {"Vzz_1e21_V_per_m2": 7.82, "asymmetry": 0.05, "Vzz_axis": "at 31° to its shortest bond (to S)", "isotope": "14N", "quadrupole_coupling_size_MHz": 3.86, "highest_NQR_line_MHz": 2.94}, "N2": {"Vzz_1e21_V_per_m2": -9.55, "asymmetry": 0.2, "Vzz_axis": "at 60° to its shortest bond (to C)", "isotope": "14N", "quadrupole_coupling_size_MHz": 4.72, "highest_NQR_line_MHz": 3.77}, "N3": {"Vzz_1e21_V_per_m2": -9.23, "asymmetry": 0.2, "Vzz_axis": "at 60° to its shortest bond (to C)", "isotope": "14N", "quadrupole_coupling_size_MHz": 4.56, "highest_NQR_line_MHz": 3.65}, "N4": {"Vzz_1e21_V_per_m2": -9.18, "asymmetry": 0.18, "Vzz_axis": "at 60° to its shortest bond (to C)", "isotope": "14N", "quadrupole_coupling_size_MHz": 4.54, "highest_NQR_line_MHz": 3.61}, "N5": {"Vzz_1e21_V_per_m2": -9.59, "asymmetry": 0.2, "Vzz_axis": "at 60° to its shortest bond (to C)", "isotope": "14N", "quadrupole_coupling_size_MHz": 4.74, "highest_NQR_line_MHz": 3.8}, "N6": {"Vzz_1e21_V_per_m2": 7.86, "asymmetry": 0.05, "Vzz_axis": "at 31° to its shortest bond (to S)", "isotope": "14N", "quadrupole_coupling_size_MHz": 3.88, "highest_NQR_line_MHz": 2.96}, "S1": {"Vzz_1e21_V_per_m2": 19.0, "asymmetry": 0.62, "isotope": "33S", "quadrupole_coupling_size_MHz": 31.9, "highest_NQR_line_MHz": 16.9}, "S2": {"Vzz_1e21_V_per_m2": 19.3, "asymmetry": 0.58, "isotope": "33S", "quadrupole_coupling_size_MHz": 32.4, "highest_NQR_line_MHz": 17.1}, "S3": {"Vzz_1e21_V_per_m2": 19.2, "asymmetry": 0.61, "isotope": "33S", "quadrupole_coupling_size_MHz": 32.3, "highest_NQR_line_MHz": 17.1}, "S4": {"Vzz_1e21_V_per_m2": 18.7, "asymmetry": 0.61, "isotope": "33S", "quadrupole_coupling_size_MHz": 31.4, "highest_NQR_line_MHz": 16.6}}}, "structure": {"cell": {"a": 6.734, "b": 7.814, "c": 11.252, "alpha": 68.41, "beta": 75.68, "gamma": 76.62}, "sites": [["C", "2i", 0.1845, 0.2264, 0.2283], ["C", "2i", 0.2042, 0.143, 0.3607], ["C", "2i", 0.2248, 0.105, 0.7442], ["C", "2i", 0.2368, 0.0205, 0.8752], ["C", "2i", 0.2548, 0.9426, 0.205], ["C", "2i", 0.2734, 0.8604, 0.3352], ["C", "2i", 0.3003, 0.8237, 0.7159], ["C", "2i", 0.3135, 0.7377, 0.8493], ["H", "2i", 0.1886, 0.2552, 0.7028], ["H", "2i", 0.2109, 0.1033, 0.9385], ["H", "2i", 0.2768, 0.858, 0.1435], ["H", "2i", 0.3097, 0.7104, 0.3761], ["N", "2i", 0.1275, 0.4959, 0.3172], ["N", "2i", 0.2082, 0.1273, 0.1504], ["N", "2i", 0.2476, 0.9596, 0.4138], ["N", "2i", 0.2551, 0.007, 0.6639], ["N", "2i", 0.2804, 0.8352, 0.9292], ["N", "2i", 0.4039, 0.4726, 0.7525], ["S", "2i", 0.1346, 0.4676, 0.1788], ["S", "2i", 0.1726, 0.3043, 0.4393], ["S", "2i", 0.3563, 0.6655, 0.6318], ["S", "2i", 0.3848, 0.4972, 0.8936]], "relaxed_in": "r²SCAN+rVV10", "starting_structure": "a measured one from the Crystallography Open Database"}, "ground_state": {"method": "r²SCAN+rVV10", "program": "dft", "energy_above_hull_meV_per_atom": 373, "magnetic_order": "none"}, "notes_on_the_results": {"notes": ["By Löwdin's projections, N2's p orbital along the axis of Vzz holds 1.60 electrons, and the two across it 1.14 each on average; N3's p orbital along the axis of Vzz holds 1.58 electrons, and the two across it 1.14 each on average; N5's p orbital along the axis of Vzz holds 1.60 electrons, and the two across it 1.14 each on average. These counts move charge from anions to cations, so they compare only between sites with like neighbours, and to about 0.03 electron. In our tests such counts followed large changes of a gradient, but not always those of about 10%.", "Where the asymmetry is near 1, Vzz's sign and axis say little.", "The remaining notes are on the crystal's structure and ground state.", "Its volume ends 7% smaller than in the measured structure from which it began. The calculation leaves out thermal and zero-point expansion.", "In our tests on crystals of molecules, so narrow a gap in r²SCAN+rVV10 was typically 25 to 40% narrower than HSE06's, which may itself be too narrow."]}, "run_times": {"this_property": ["r²SCAN+rVV10 single point with electric field gradients (44 atoms, 72 k-points): 27 s on 16 vCPUs (AMD EPYC).", "r²SCAN+rVV10 single point (44 atoms, 72 k-points): 34 s on 16 vCPUs (AMD EPYC).", "Together these used 16 vCPU-minutes."]}}